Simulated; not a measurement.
{"formula": "MnGaSe3", "space_group": "C2/m", "property": "relaxed structure and formation energy", "method": {"name": "r²SCAN+rVV10", "program": "dft", "known_error": "On layered crystals in our tests, it missed measured formation enthalpies by 0.08 eV per atom and volumes by 1.9% on average. Its competing phases and elements may have used any of our builds. Put on one zero, their energies agreed within 0.13 meV per atom in nine of ten, but about one magnetic run in fifty ended in another state."}, "notes": ["A learned potential took the relaxation's first steps, and DFT finished it. No distortion of lower symmetry was looked for, except any that an order of spins or orbitals brings, so the crystal may be unstable against one.", "The hull is built from a list of measured and predicted phases of these elements, in the same method. Most of those were relaxed by a learned potential and then loosely by DFT, which in a few left the potential's cell as it was.", "In our tests the cohesive energies of 22 transition metals missed by 0.4 eV per atom on average, and a compound carries its elements' errors in proportion.", "A label such as Se1 counts that element's sites, in the structure's order.", "Its gap is called direct or indirect in the zone of the magnetic cell, which is twice as large as the crystal's primitive cell and folds its bands.", "r²SCAN+rVV10 can choose the wrong magnetic order, or give one to a crystal that really has none."], "caution": "Some of these results are doubtful; see the notes after them.", "structure": {"cell": {"a": 13.051, "b": 3.671, "c": 10.048, "beta": 95.28}, "sites": [["Mn", "4i", 0.1491, 0, 0.4129], ["Ga", "4i", 0.4334, 0, 0.1969], ["Se", "4i", 0.1391, 0, 0.9196], ["Se", "4i", 0.3533, 0, 0.4199], ["Se", "4i", 0.382, 0, 0.7547]], "relaxed_in": "r²SCAN+rVV10", "before_relaxation": {"source": "a calculated one from the Alexandria database", "space_group": "C2/m", "cell": {"a": 13.614, "b": 3.706, "c": 10.59, "beta": 95.62}, "sites": [["Mn", "4i", 0.1443, 0, 0.4159], ["Ga", "4i", 0.4277, 0, 0.2127], ["Se", "4i", 0.1412, 0, 0.9014], ["Se", "4i", 0.3427, 0, 0.4223], ["Se", "4i", 0.3922, 0, 0.7407]]}}, "values": {"formation_energy_eV_per_atom": -0.655, "energy_above_hull_meV_per_atom": 90, "cohesive_energy_eV_per_atom": 3.57, "band_gap_eV": 0.21, "gap_is_direct": false, "least_direct_gap_eV": 0.38, "density_g_per_cm3": 5.01, "volume_Å3_per_atom": 23.97, "magnetic_order": "antiferromagnetic", "kind_of_order_is_decided_in_this_method": true, "net_moment_μB_per_formula_unit": 0.0, "dimensions_of_bonding": 2, "is_polar": false, "nearest_neighbours_Å": {"Ga–Se": 2.33, "Mn–Se": 2.49}, "neighbours": {"Mn": "5 Se (2 at 2.49, 2 at 2.50 and 1 at 2.66 Å) [MnSe₅ square pyramid]", "Ga": "4 Se (2 at 2.33, 1 at 2.41 and 1 at 2.56 Å) [GaSe₄ tetrahedron, angles 104 to 117°]", "Se1": "2 Ga at 2.33 Å (104° apart)", "Se2": "3 Mn (2 at 2.49 and 1 at 2.66 Å) and 1 Ga at 2.56 Å", "Se3": "1 Ga at 2.41 Å and 2 Mn at 2.50 Å"}, "shortest_distances_of_other_pairs_Å": {"Mn–Mn": 3.54, "Ga–Ga": 3.67, "Mn–Ga": 3.86}, "lowest_mixture_of_other_formulas": [{"formula": "MnGa2Se4", "space_group": "I-4", "share_of_atoms": 0.7, "formation_energy_eV_per_atom": -0.77, "structure_is_from": "the Materials Project"}, {"formula": "MnSe2", "space_group": "P-3m1", "share_of_atoms": 0.3, "formation_energy_eV_per_atom": -0.685, "structure_is_by_analogy": true}], "energy_above_that_mixture_meV_per_atom": 90}, "notes_on_the_results": {"notes": ["Through its 5 Se, Mn shares edges with 4 Mn, and corners with 5 Ga. Through its 4 Se, Ga shares corners with 5 Mn and 2 Ga (Ga–Se–Ga 104°).", "The strongest bonds, judged by their lengths, form layers, and the shortest contact between those is Se–Se at 3.67 Å.", "The formation energy is relative to antiferromagnetic δ-Mn (lower in r²SCAN+rVV10 than its usual form), α-Ga and trigonal Se.", "Another structure of this formula, one built by analogy with a form of GaCrSe₃, in space group Pnma, lies 56 meV per atom below the crystal. That structure has a formation energy of −0.711 eV per atom and 23.9 Å³ per atom, and is listed with 20 atoms in its primitive cell. On its own mesh of k-points, that structure's gap is zero in r²SCAN+rVV10 (a full calculation may find another magnetic order, and a gap that differs by about 1 eV).", "The MnSe₂ in the mixture lies 50 meV per atom below a measured form, which is in space group Pa-3 (COD 1010097).", "Calculated moments can open a gap as narrow as this crystal's in one that is really a metal, as r²SCAN's do in TaSe₂, though a real gap may also be wider."]}, "run_times": {"relaxation_and_ground_state": ["The learned potential PET-OMat, first guess at the structure, which DFT may not use (10 atoms): 9 s on 4 vCPUs (Intel Xeon).", "r²SCAN+rVV10 single point (10 atoms, 40 k-points, spin-polarised): 8 s on 4 vCPUs (AMD EPYC).", "r²SCAN+rVV10 single point, 13 runs (spin-polarised, light settings): from 14 s (10 atoms, 192 k-points) to 46 s (20 atoms, 96 k-points) on 16 vCPUs (Intel Xeon), summing to 6.2 min.", "r²SCAN+rVV10 relaxation, 5 runs (spin-polarised): from 26 s (10 atoms, 96 k-points, 9 steps) to 61 s (10 atoms, 400 k-points, 3 steps) on 16 vCPUs (Intel Xeon), summing to 3.6 min.", "r²SCAN+rVV10 single point with band energies, 3 runs (20 atoms, 80 k-points, spin-polarised): from 26 s (bands at 15 k-points) to 2.4 min (bands at 105 k-points) on 16 vCPUs (Intel Xeon), summing to 3.9 min.", "Together these used 3.7 vCPU-hours."]}}